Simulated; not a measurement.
{"formula": "La4Ru3C5", "space_group": "C2/m", "property": "orbital make-up of the electronic states", "method": {"name": "r²SCAN, with Löwdin's projections of the states", "program": "our DFT code", "known_error": "In our tests on 61 crystals, our DFT code and VASP agreed within 0.05 eV on a centre and 1 point on a share nine times in ten, but another choice of orbitals often changes a share by 10 to 60% of itself, and typically moves a centre by 0.1 eV, or by 0.3 for an early metal's d and 0.7 for a metal's p."}, "notes": ["Our DFT code projects the states on free atoms' orbitals, made orthogonal by Löwdin's method, and our own script averages over energy, so counts and shares are approximate.", "A shell's centre is the mean energy of the middle 80% of its filled states, over all its element's atoms, and its marks are the means around their 10% and 90% points. Its count includes its share of the bonds, so a formally empty shell has one too.", "Energies are from the Fermi level, and states are counted down to −12 eV, or −17 for La 5d and C 2p. A shell may have gaps between its marks, so its centre is a mean and needn't be a level. Weight in a distant band can pull a mark far out, and the centre too.", "Densities of states are of both spins, and are converged to about 5%, except beside narrow peaks and in dips. Those at the Fermi level are averaged over about 0.1 eV, so beside a steep edge they take in its tail.", "The rest of the states lies in shells that aren't named, such as most elements' outer s, or in no orbital, as between the atoms. Most metals' empty p shells aren't projected on, so their neighbours' counts and shares take in part of that weight.", "The d shell of La is wide enough to take in part of the neighbours' states, so its weight in the filled states and at the Fermi level can be too high.", "The f shell of La is empty in the free atom, so its count is mixed in from other states, and its weight in the filled states and at the Fermi level depends much on the projection."], "structure": {"cell": {"a": 12.065, "b": 4.003, "c": 9.916, "beta": 114.46}, "sites": [["La", "4i", 0.1003, 0, 0.3955], ["La", "4i", 0.2583, 0, 0.8363], ["Ru", "2a", 0, 0, 0], ["Ru", "4i", 0.4525, 0, 0.173], ["C", "2b", 0, 0.5, 0], ["C", "4i", 0.309, 0, 0.3863], ["C", "4i", 0.3872, 0, 0.3225]], "relaxed_in": "r²SCAN", "starting_structure": "a calculated one from the Alexandria database"}, "values": {"filled_shells": {"La 5d": {"electrons_per_atom": 1.9, "centre_eV": -2.73, "lower_mark_eV": -7.2, "upper_mark_eV": -0.5}, "La 4f": {"electrons_per_atom": 0.2, "centre_eV": -1.9, "lower_mark_eV": -5.1, "upper_mark_eV": -0.3}, "Ru 4d": {"electrons_per_atom": 7.1, "centre_eV": -2.26, "lower_mark_eV": -5.1, "upper_mark_eV": -0.7}, "C 2p": {"electrons_per_atom": 3.1, "centre_eV": -4.45, "lower_mark_eV": -8.9, "upper_mark_eV": -1.4}}, "states_at_the_fermi_level_per_eV_per_atom": 0.44, "mean_states_per_eV_per_atom_in_ranges_from_the_fermi_level": {"−1.5 to 0 eV": 0.58, "−0.3 to 0 eV": 0.51, "0 to 0.3 eV": 0.59, "0 to 1.5 eV": 0.56}, "shares_at_the_fermi_level_percent": {"Ru 4d": 38, "La 5d": 33, "C 2p": 14, "La 4f": 5, "the rest": 10}, "states_at_the_fermi_level_per_eV_per_atom_of_its_element": {"La 5d": 0.44, "La 4f": 0.059, "Ru 4d": 0.66, "C 2p": 0.15}}, "ground_state": {"method": "r²SCAN", "program": "our DFT code", "energy_above_hull_meV_per_atom": 77, "magnetic_order": "none"}, "notes_on_the_results": {"notes": ["Within 1.5 eV of the Fermi level the density of states, per eV and atom and averaged over about 0.1 eV, is highest (0.80) at −1.25 eV. Within 1.5 eV of the Fermi level it is lowest (0.44) at the Fermi level."]}, "run_times": {"this_property": ["Our DFT code, r²SCAN single point with density of states (12 atoms, 10×10×10 k-mesh, 18×18×18 k-mesh for the density of states): 2.1 min on 16 vCPUs (AMD EPYC)."]}}